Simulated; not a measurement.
{"formula": "Ge4TeSe3", "space_group": "R3m", "property": "dielectric response", "method": {"name": "r²SCAN perturbation theory for the field, and r²SCAN+rVV10 finite displacements for the vibrations, at 0 K", "program": "dft", "known_error": "In our tests against measurements, in r²SCAN, electronic permittivities were typically 5% off (81 crystals)."}, "notes": ["The remaining notes are on the crystal's structure and ground state.", "The ground state's two gaps alone don't show whether spin–orbit coupling has inverted the bands.", "With spin–orbit coupling a gap in r²SCAN+rVV10 is usually too narrow, unless the bands are inverted, so it needn't be nearer the real one than the gap without."], "caution": "Some of these results are doubtful; see the notes after them.", "structure": {"cell": {"a": 7.955, "c": 10.702}, "sites": [["Ge", "3a", 0, 0, 0], ["Ge", "9b", 0.1599, 0.8401, 0.3338], ["Te", "3a", 0, 0, 0.5296], ["Se", "9b", 0.1672, 0.8328, 0.8763]], "relaxed_in": "r²SCAN+rVV10", "starting_structure": "an ordered model of a disordered alloy, made by putting other elements into a structure from the Materials Project or the Crystallography Open Database and relaxing it with the learned potential PET-OMat"}, "values": {"static_permittivity": null, "electronic_permittivity": null, "ionic_permittivity": null, "refractive_index": null, "principal_refractive_indices": null, "birefringence": null, "reflectance_below_the_gap": null, "electronic_polarisability_Å3_per_formula_unit": null, "static_permittivity_tensor": null, "electronic_permittivity_tensor": null, "born_charges_e": null, "infrared_active_frequencies_cm-1": null, "permittivity_that_each_adds": null, "other_optical_frequencies_cm-1": null, "highest_polar_longitudinal_frequency_cm-1": null}, "ground_state": {"method": "r²SCAN+rVV10", "program": "dft", "energy_above_hull_meV_per_atom": 65, "magnetic_order": "none"}, "notes_on_the_results": {"notes": ["The numbers that follow are only as calculated, and are too unsure to count as results. In r²SCAN+rVV10 the least direct gap is only 0.23 eV, which is too small for us to rely on the response to a field.", "Electronic permittivity ε∞, with the ions held: 30.09 in the plane of a and b and 26.70 along c, with a mean of 28.96. Well below the gap and above the vibrations, the mean gives a refractive index of 5.381, and the birefringence is 0.318, with the lower index for a field along c. The least direct gap is only 0.23 eV in r²SCAN, whose gaps are usually too narrow, so the electronic permittivity and the figures that follow from it may be too large. In our tests r²SCAN's ε∞ was 7% above measurement in GaAs, but 29% in Cu₂O, whose band edge has d states.", "Born charges in e, as means over directions: Ge1 +3.70 (principal values +2.24, +4.43 and +4.43), Ge2 +4.12 (principal values +2.12, +3.91 and +6.33), Te −5.37 (principal values −5.66, −5.66 and −4.79), Se −3.56 (principal values −4.61, −3.82 and −2.25). For a shift and a field along c they are +2.24, +3.11, −4.79 and −2.26.", "Static permittivity, with the ions free and the cell held: 74.4 in the plane of a and b and 36.9 along c, with a mean of 61.9. Of the 32.9 that the ions add to the mean permittivity, 16.6 comes from the vibration at 116 cm⁻¹ (kinetic energy 66% Ge and 28% Te), 5.24 from that at 99 cm⁻¹ (60% Ge and 33% Se) and 2.85 from that at 138 cm⁻¹ (60% Ge and 38% Se). The lowest vibration that adds 0.1 or more is at 66 cm⁻¹ (49% Ge and 48% Se), and adds 2.19. The polar vibrations' mean frequency, weighted by what each adds and taken over inverse squares, is 107 cm⁻¹.", "Optical vibrations at Γ, without the longitudinal shift, in cm⁻¹: 61* (×2), 63*, 65, 66* (×2), 92* (×2), 97*, 99* (×2), 116* (×2), 123, 130*, 138* (×2), 153*, 167* (×2), 183*. Those marked * are infrared-active. The lowest optical vibration's kinetic energy is 40% Ge, 32% Se and 28% Te, and the highest one's 53% Ge and 46% Se. With the field that a long polar wave brings, the highest frequency in any direction is 200 cm⁻¹, and that vibration's kinetic energy is 54% Ge and 40% Se.", "Spin–orbit coupling may invert the bands, and these values, which leave it out, could then be far off.", "The remaining notes are on the crystal's structure and ground state.", "In r²SCAN+rVV10, a gap as narrow as this crystal's is often half the real one, or less."]}, "run_times": {"this_property": ["r²SCAN+rVV10 finite-difference Γ-point phonons with their ground state (8 atoms, 200 k-points): 72 s on 16 vCPUs (AMD EPYC).", "r²SCAN DFPT permittivity and Born charges with their ground state (8 atoms, 200 k-points, 864-point k-mesh for the density and further k-points of its own for the field's response): 63 s on 16 vCPUs (AMD EPYC).", "Together these used 36 vCPU-minutes."]}}